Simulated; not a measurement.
{"formula": "Li7PuO6", "space_group": "R3", "property": "magnetic ground state among collinear orders", "method": {"name": "r²SCAN", "program": "dft", "known_error": "On compounds of Ce, Yb and the actinides in our tests, it told rightly whether a magnet has a net moment or is an antiferromagnet in 29 of 41, and gave moments to 30 of 43 that have no magnetic order."}, "notes": ["The moments are spins alone, and a site's is that within a sphere whose radius is about 0.4 of its atom's shortest bond.", "The values with spin–orbit coupling rest on a further run, with no atom moved and the spins started along c. All the others leave it out. A small change in an actinide's spin doesn't show that the coupling matters little.", "A partly filled 5f shell has several states in r²SCAN, and a calculation can end in one that is up to 0.1 eV per atom above the lowest, with another gap and another ranking of the magnetic orders.", "The moments on plutonium are the spins alone, without the orbital moment, which opposes the spin and is usually as large or larger. The real moments on plutonium, and their order, may be quite different, or they may vanish.", "r²SCAN puts the filled 5f levels of plutonium too high and the empty ones too low, so the real gap may be much wider than r²SCAN's, as it was by 1.5 to 2 eV in our tests of three dioxides."], "caution": "Some of these results are doubtful; see the notes after them.", "structure": {"cell": {"a": 5.618, "c": 15.387}, "sites": [["Li", "3a", 0, 0, 0], ["Li", "9b", 0.0039, 0.6171, 0.4715], ["Li", "9b", 0.0128, 0.2869, 0.5665], ["Pu", "3a", 0, 0, 0.3538], ["O", "9b", 0.0427, 0.3649, 0.1062], ["O", "9b", 0.0452, 0.7033, 0.9347]], "relaxed_in": "r²SCAN", "starting_structure": "a calculated one from the Open Quantum Materials Database"}, "values": {"magnetic_order": "ferromagnetic", "kind_of_order_is_decided_in_this_method": false, "net_moment_μB_per_formula_unit": 3.0, "magnetisation_T": 0.25, "site_moments_μB": {"Pu": 2.73}, "with_spin_orbit": {"sizes_of_spin_moments_μB": {"Pu": 2.53}, "net_spin_moment_μB_per_formula_unit": 2.83}, "without_it_on_the_same_k_points": {"sizes_of_spin_moments_μB": {"Pu": 2.73}, "net_spin_moment_μB_per_formula_unit": 3.0}, "list_of_orders_from_another_structure_or_filling": [{"order": "spins opposed in 2/3 of the Pu–Pu pairs at 5.62 Å and 1/3 at 6.07 Å", "energy_meV_per_magnetic_atom": -0.7}, {"order": "spins opposed in 2/3 of the Pu–Pu pairs at 5.62 Å and 2/3 at 6.07 Å", "energy_meV_per_magnetic_atom": -0.3}, {"order": "parallel spins", "energy_meV_per_magnetic_atom": 0}, {"order": "spins opposed in none of the Pu–Pu pairs at 5.62 Å and all at 6.07 Å", "energy_meV_per_magnetic_atom": 0.1}]}, "ground_state": {"method": "r²SCAN", "program": "dft", "energy_above_hull_meV_per_atom": 28}, "notes_on_the_results": {"notes": ["By their coarse meshes of k-points, the list's energies can be several meV off.", "The runs in the list of orders had another structure, spin state or filling of the orbitals than the ground state, so their energies don't measure the coupling of its spins.", "The lowest orders that were compared lie within 1 meV per magnetic atom of each other, so in this method the crystal would order only below about 10 K, if at all, unless other pairs of spins couple more strongly.", "The magnetic order is undecided, since the lowest states are too close to rank with confidence. One of them has opposed spins and no net moment, and the values are for another.", "This is the lowest state found from 11 collinear starts. The list's distances and energies, per Pu, are from rougher runs with fewer k-points, on one structure close to the final one. With the two compared states relaxed and with the full k-points, the best other state lies 0.3 meV per Pu higher. In the rougher runs, an opposed order at −0.3 meV per Pu has a gap in r²SCAN that is 0.09 eV wider than parallel spins'.", "Parallel spins gain 347 meV per Pu on leaving the crystal's symmetry, under which the electrons share a degenerate level's orbitals equally. That comes from filling some of those orbitals rather than others, together with the distortion, and mostly from the filling if the atoms hardly move.", "Spin–orbit coupling, which the search of orders leaves out, splits an f shell's levels by itself, so the real crystal may gain nothing by distorting."]}}